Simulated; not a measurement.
{"formula": "K2Li4SbAs", "space_group": "Pmm2", "property": "effective masses", "method": {"name": "r²SCAN without spin–orbit coupling or phonons, as the bare bands' conductivity masses, averaged over each edge's carriers at 300 K", "program": "The DFT code and BoltzTraP2 26.3.1", "known_error": "In our tests against HSE06 with spin–orbit coupling, r²SCAN's mean masses were 8% off for the electrons of 12 semiconductors and 13% off for the holes of nine, which were mostly too light."}, "notes": ["A carrier's mass is the harmonic mean over directions.", "The distance to the next band is the least at one k-point, among the states within 0.1 eV of the edge.", "Spin–orbit coupling on its heavy atoms can change the masses markedly."], "caution": "The crystal's structure or ground state is in some doubt; see the notes after the results.", "values": {"electron_mass_mₑ": 0.3, "electron_masses_by_direction_mₑ": {"along b": 0.23, "along c": 0.32, "along a": 0.39}, "electron_density_of_states_mass_mₑ": 0.29, "effective_density_of_conduction_states_at_300_K_per_cm3": 4e+18, "conduction_bottom_at": "Γ", "distance_to_the_next_conduction_band_eV": 0.62, "hole_mass_mₑ": 0.49, "hole_masses_by_direction_mₑ": {"along a": 0.2, "along b": 0.96, "along c": 12}, "hole_density_of_states_mass_mₑ": 1.1, "effective_density_of_valence_states_at_300_K_per_cm3": 2.9e+19, "valence_top_at": "Γ", "distance_to_the_next_valence_band_eV": 0.55}, "structure": {"cell": {"a": 4.606, "b": 6.882, "c": 6.422}, "sites": [["K", "1a", 0, 0, 0], ["K", "1d", 0.5, 0.5, 0.2056], ["Li", "2g", 0, 0.1866, 0.4901], ["Li", "2h", 0.5, 0.2915, 0.6853], ["Sb", "1b", 0, 0.5, 0.7661], ["As", "1c", 0.5, 0, 0.4295]], "relaxed_in": "r²SCAN", "starting_structure": "a calculated one from the Open Quantum Materials Database"}, "ground_state": {"method": "r²SCAN", "program": "dft", "energy_above_hull_meV_per_atom": 24, "magnetic_order": "none"}, "notes_on_the_results": {"notes": ["The remaining notes are on the crystal's structure and ground state.", "Without spin–orbit coupling, a narrow gap in r²SCAN of a compound of Sb, Te, Hg or Tl can be too wide as well as too narrow."]}, "run_times": {"this_property": ["r²SCAN single point with band energies, 2 runs (8 atoms, 48 k-points): 14 s (bands at 60 k-points) and 16 s (bands at 127 k-points) on 4 vCPUs (Intel Xeon).", "r²SCAN single point with band energies, 4 runs (8 atoms, 48 k-points): from 7 s (bands at 222 k-points) to 12 s (bands at 320 k-points) on 16 vCPUs (Intel Xeon), summing to 39 s.", "BoltzTraP2, band interpolation and Boltzmann transport (8 atoms, 3 bands, 619 irreducible k-points): 17 s on 4 vCPUs (AMD EPYC).", "Together these used 14 vCPU-minutes."]}}